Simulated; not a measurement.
{"formula": "MgMn3O(PO4)3", "space_group": "P2_1/m", "property": "orbital make-up of the electronic states", "method": {"name": "r²SCAN+U (U = 1.7 eV on Mn), with Löwdin's projections of the states", "program": "our DFT code", "known_error": "In our tests on eleven compounds of Cr to Ni, VASP's U, which acts on other orbitals than our DFT code's, gave the d states 1 to 9 points more of the valence edge, in one made the lowest empty state another band's, and moved the d states' centre up by up to 0.4 eV and the anion's p down by up to 0.6 in the five where those were compared, while another choice of orbitals often changes a share by 10 to 60% of itself."}, "notes": ["Our DFT code projects the states on free atoms' orbitals, made orthogonal by Löwdin's method, and our own script averages over energy, so counts and shares are approximate.", "A shell's centre is the mean energy of the middle 80% of its filled states, over all its element's atoms, and its marks are the means around their 10% and 90% points. Its count includes its share of the bonds, so a formally empty shell has one too.", "What a shell has below the lowest energy that is counted, as in the 2s bands of N, O and F, is left out, so its count can be short.", "Energies are from the valence-band top, and states are counted down to −12 eV. A shell may have gaps between its marks, so its centre is a mean and needn't be a level. Weight in a distant band can pull a mark far out, and the centre too.", "The U lowers the filled states of the shell that it acts on and raises the empty ones, so these figures depend on its size.", "The shares of the highest filled and the lowest empty state are means over any states that are degenerate with them. Those within 0.3 eV can differ, since a flatter band nearby can outweigh that state.", "The rest of the states lies in shells that aren't named, such as most elements' outer s, or in no orbital, as between the atoms. Most metals' empty p shells aren't projected on, so their neighbours' counts and shares take in part of that weight.", "The remaining notes are on the crystal's structure and ground state.", "In our tests on oxides, the gap in r²SCAN with a U missed measured ones by 0.5 eV on average, and was about as often too wide as too narrow.", "r²SCAN+U can choose the wrong magnetic order, or give one to a crystal that really has none."], "caution": "The crystal's structure or ground state is in some doubt; see the notes after the results.", "values": {"filled_shells": {"Mn 3d": {"electrons_per_atom": 4.9, "centre_eV": -3.39, "lower_mark_eV": -5.9, "upper_mark_eV": -0.9}, "P 3p": {"electrons_per_atom": 1.0, "centre_eV": -5.55, "lower_mark_eV": -6.8, "upper_mark_eV": -2.6}, "O 2p": {"electrons_per_atom": 5.1, "centre_eV": -3.33, "lower_mark_eV": -6.8, "upper_mark_eV": -0.8}}, "shares_within_0.3_eV_of_the_valence_band_top_percent": {"O 2p": 62, "Mn 3d": 34, "the rest": 4}, "shares_within_0.3_eV_of_the_conduction_band_bottom_percent": {"Mn 3d": 59, "O 2p": 30, "P 3p": 1, "the rest": 9}, "shares_of_the_highest_filled_state_percent": {"O 2p": 63, "Mn 3d": 34, "the rest": 3}, "shares_of_the_lowest_empty_state_percent": {"Mn 3d": 61, "O 2p": 27, "P 3p": 1, "the rest": 10}}, "structure": {"cell": {"a": 7.398, "b": 6.215, "c": 9.906, "beta": 102.83}, "sites": [["Mg", "2e", 0.2531, 0.25, 0.8244], ["Mn", "2a", 0, 0, 0], ["Mn", "2e", 0.2955, 0.25, 0.2627], ["Mn", "2e", 0.7694, 0.25, 0.3874], ["P", "2e", 0.2331, 0.25, 0.5249], ["P", "2e", 0.6568, 0.25, 0.0717], ["P", "2e", 0.785, 0.25, 0.7189], ["O", "2e", 0.0689, 0.25, 0.4005], ["O", "2e", 0.1174, 0.25, 0.0929], ["O", "2e", 0.4053, 0.25, 0.4613], ["O", "2e", 0.4976, 0.25, -0.0493], ["O", "2e", 0.5932, 0.25, 0.2115], ["O", "2e", 0.8404, 0.25, 0.5799], ["O", "2e", 0.9695, 0.25, 0.8311], ["O", "4f", 0.2161, 0.5494, 0.9222], ["O", "4f", 0.2367, 0.0611, 0.6297], ["O", "4f", 0.3255, 0.5518, 0.2586]], "relaxed_in": "r²SCAN+U (U = 1.7 eV on Mn)", "starting_structure": "a calculated one from the Materials Project"}, "ground_state": {"method": "r²SCAN+U", "program": "our DFT code", "energy_above_hull_meV_per_atom": 20, "magnetic_order": "antiferromagnetic"}, "notes_on_the_results": {"notes": ["The remaining notes are on the crystal's structure and ground state.", "The crystal's relaxation moved far from the starting structure.", "The electrons with a U may settle in several states, and this is the lowest that a search found in this cell."]}, "run_times": {"this_property": ["Our DFT code, r²SCAN+U single point with density of states (80 atoms, 36 k-points, 216-point k-mesh for the density of states, spin-polarised): 8.1 min on 16 vCPUs (AMD EPYC)."]}}